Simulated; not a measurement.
{"material": "amorphous La₀.₇Lu₀.₃O₁.₅ on 4H-SiC", "family": "amorphous insulators on GaN and silicon carbide", "design": {"channel": "4H-SiC", "host": "La", "guest": "Lu", "share": 0.3, "nitrogen": 0}, "what": "one periodic stack of amorphous La₀.₇Lu₀.₃O₁.₅ and 4H-SiC(0001), with two interfaces", "formula": "La24Lu10C120H24O63Si120", "method": "Quenched from the melt with the learned potential PET-MAD, and partly relaxed in r²SCAN with the channel's inner planes held. The barriers use this stack's line-up, HSE06 edges for the channel, and dielectric-dependent PBE0 edges for the vibrating glass. The channel is two mirrored halves, whose backs are capped with hydrogen and face each other across a gap.", "check_against_measurements": {"summary": "Barriers for holes were compared with 18 photoemission values from three groups, mostly of simple oxides on GaN. A change of insulator within one group's values was 0.63 eV off, against 1.03 eV for predicting no change, but among the metal oxides alone it was hardly better than predicting no change. Barriers for electrons failed the same check (1.6 eV off, no better than no change), and oxynitrides, the interface's own dipole and the other properties are unchecked.", "properties": {"barrier for holes": {"bar": "missed, with an error in a change of 0.63 eV, where 0.5 was allowed and predicting no change gives 1.03", "least_change_taken_as_resolved": "0.65 eV"}}, "failed": {"barrier for electrons": "an error in a change of 1.63 eV, against a bar of 0.50 and 1.60 for predicting no change"}}, "known_limit": "Against 12 measured cases on GaN and SiC, ten of this method's conduction edges were within about 0.8 eV, as often high as low. MgO's was about 3 eV too low, and that of an oxide of Al and Ti 1.5 eV too high. So a change in the barrier for electrons between insulators was no better than predicting none.", "caveats": ["By our own rule, a cell is partly crystallised if its cations' strongest Bragg peak is over half a perfect crystal's. Glassy ones have 0.15 to 0.4 of it, and some lie between.", "The hybrid's gaps of these glasses can miss those of real films by about 2 eV either way. Silica's is 9.9 eV against a measured 8.9 (Afanas'ev and Stesmans, 2000), and MgO's barriers on GaN are 2.3 eV for holes and 0.1 for electrons, against a measured 1.2 and 2.8 (Supardan and colleagues, 2019)."], "quench_ps": 13.8, "partly_crystallised": false, "strongest_bragg_peak_of_the_cations": 0.474, "barriers_ev": {"electrons": 0.515, "holes": 1.545}, "r2scan_gap_at_one_k_point_ev": 1.837, "largest_force_left_ev_angstrom": 0.188, "structure_from_learned_potential": {"lattice_angstrom": [[9.228, 5.328, 0.0], [-9.228, 5.328, 0.0], [0.0, 0.0, 45.743]], "sites_fractional": [["Si", 0.0013, 0.504, 0.5993], ["Si", 0.1638, 0.8348, 0.598], ["Si", 0.002, 0.0014, 0.5992], ["Si", 0.169, 0.3327, 0.6013], ["Si", 0.3329, 0.6677, 0.5999], ["Si", 0.3357, 0.1673, 0.5998], ["Si", 0.4997, 0.5006, 0.5972], ["Si", 0.6633, 0.834, 0.5975], ["Si", 0.4975, 0.0011, 0.6012], ["Si", 0.6694, 0.3398, 0.5992], ["Si", 0.8319, 0.6715, 0.5997], ["Si", 0.8342, 0.1726, 0.6001], ["C", 0.1674, 0.6681, 0.5851], ["C", 0.3338, 0.0015, 0.5852], ["C", 0.1686, 0.1681, 0.5858], ["C", 0.3314, 0.4999, 0.5856], ["C", 0.4978, 0.8355, 0.5854], ["C", 0.5007, 0.3342, 0.5851], ["C", 0.6658, 0.6685, 0.5845], ["C", 0.8337, 0.0032, 0.5859], ["C", 0.6659, 0.1691, 0.5864], ["C", 0.835, 0.5049, 0.5853], ["C", 0.9973, 0.835, 0.5847], ["C", 0.0029, 0.336, 0.5863], ["Si", 0.1669, 0.6667, 0.5442], ["Si", 0.3338, 0.0004, 0.5443], ["Si", 0.167, 0.1669, 0.5445], ["Si", 0.3328, 0.4997, 0.5443], ["Si", 0.499, 0.8339, 0.5443], ["Si", 0.5, 0.3333, 0.544], ["Si", 0.6663, 0.6665, 0.5436], ["Si", 0.8336, 0.0009, 0.5444], ["Si", 0.6663, 0.1667, 0.5447], ["Si", 0.8339, 0.501, 0.5443], ["Si", 0.9992, 0.8335, 0.5439], ["Si", 0.0007, 0.3337, 0.5447], ["C", 0.1667, 0.5, 0.5304], ["C", 0.3333, 0.8333, 0.5304], ["C", 0.1667, 1.0, 0.5304], ["C", 0.3333, 0.3333, 0.5304], ["C", 0.5, 0.6667, 0.5304], ["C", 0.5, 0.1667, 0.5304], ["C", 0.6667, 0.5, 0.5304], ["C", 0.8333, 0.8333, 0.5304], ["C", 0.6667, 1.0, 0.5304], ["C", 0.8333, 0.3333, 0.5304], ["C", 0.0, 0.6667, 0.5304], ["C", 0.0, 0.1667, 0.5304], ["Si", 0.1667, 0.5, 0.489], ["Si", 0.3333, 0.8333, 0.489], ["Si", 0.1667, 1.0, 0.489], ["Si", 0.3333, 0.3333, 0.489], ["Si", 0.5, 0.6667, 0.489], ["Si", 0.5, 0.1667, 0.489], ["Si", 0.6667, 0.5, 0.489], ["Si", 0.8333, 0.8333, 0.489], ["Si", 0.6667, 1.0, 0.489], ["Si", 0.8333, 0.3333, 0.489], ["Si", 0.0, 0.6667, 0.489], ["Si", 0.0, 0.1667, 0.489], ["C", 0.1667, 0.6667, 0.4752], ["C", 0.3333, 0.0, 0.4752], ["C", 0.1667, 0.1667, 0.4752], ["C", 0.3333, 0.5, 0.4752], ["C", 0.5, 0.8333, 0.4752], ["C", 0.5, 0.3333, 0.4752], ["C", 0.6667, 0.6667, 0.4752], ["C", 0.8333, 0.0, 0.4752], ["C", 0.6667, 0.1667, 0.4752], ["C", 0.8333, 0.5, 0.4752], ["C", 0.0, 0.8333, 0.4752], ["C", 0.0, 0.3333, 0.4752], ["Si", 0.1667, 0.6667, 0.4339], ["Si", 0.3333, 0.0, 0.4339], ["Si", 0.1667, 0.1667, 0.4339], ["Si", 0.3333, 0.5, 0.4339], ["Si", 0.5, 0.8333, 0.4339], ["Si", 0.5, 0.3333, 0.4339], ["Si", 0.6667, 0.6667, 0.4339], ["Si", 0.8333, 0.0, 0.4339], ["Si", 0.6667, 0.1667, 0.4339], ["Si", 0.8333, 0.5, 0.4339], ["Si", 0.0, 0.8333, 0.4339], ["Si", 0.0, 0.3333, 0.4339], ["C", 1.0, 0.5, 0.4203], ["C", 0.1667, 0.8333, 0.4203], ["C", 0.0, 0.0, 0.4203], ["C", 0.1667, 0.3333, 0.4203], ["C", 0.3333, 0.6667, 0.4203], ["C", 0.3333, 0.1667, 0.4203], ["C", 0.5, 0.5, 0.4203], ["C", 0.6667, 0.8333, 0.4203], ["C", 0.5, 1.0, 0.4203], ["C", 0.6667, 0.3333, 0.4203], ["C", 0.8333, 0.6667, 0.4203], ["C", 0.8333, 0.1667, 0.4203], ["Si", 1.0, 0.5, 0.3789], ["Si", 0.1667, 0.8333, 0.3789], ["Si", 0.0, 0.0, 0.3789], ["Si", 0.1667, 0.3333, 0.3789], ["Si", 0.3333, 0.6667, 0.3789], ["Si", 0.3333, 0.1667, 0.3789], ["Si", 0.5, 0.5, 0.3789], ["Si", 0.6667, 0.8333, 0.3789], ["Si", 0.5, 1.0, 0.3789], ["Si", 0.6667, 0.3333, 0.3789], ["Si", 0.8333, 0.6667, 0.3789], ["Si", 0.8333, 0.1667, 0.3789], ["C", 0.1667, 0.6667, 0.3651], ["C", 0.3333, 0.0, 0.3651], ["C", 0.1667, 0.1667, 0.3651], ["C", 0.3333, 0.5, 0.3651], ["C", 0.5, 0.8333, 0.3651], ["C", 0.5, 0.3333, 0.3651], ["C", 0.6667, 0.6667, 0.3651], ["C", 0.8333, 0.0, 0.3651], ["C", 0.6667, 0.1667, 0.3651], ["C", 0.8333, 0.5, 0.3651], ["C", 0.0, 0.8333, 0.3651], ["C", 0.0, 0.3333, 0.3651], ["H", 0.1667, 0.6667, 0.3417], ["H", 0.3333, 0.0, 0.3417], ["H", 0.1667, 0.1667, 0.3417], ["H", 0.3333, 0.5, 0.3417], ["H", 0.5, 0.8333, 0.3417], ["H", 0.5, 0.3333, 0.3417], ["H", 0.6667, 0.6667, 0.3417], ["H", 0.8333, 0.0, 0.3417], ["H", 0.6667, 0.1667, 0.3417], ["H", 0.8333, 0.5, 0.3417], ["H", 0.0, 0.8333, 0.3417], ["H", 0.0, 0.3333, 0.3417], ["Si", 0.9974, 0.5001, 0.9992], ["Si", 0.166, 0.8299, 0.9999], ["Si", 0.9988, 0.9938, 0.9993], ["Si", 0.1649, 0.3323, 0.9981], ["Si", 0.3345, 0.6676, 0.9984], ["Si", 0.3324, 0.167, 0.9992], ["Si", 0.4975, 0.504, 0.0001], ["Si", 0.6672, 0.8334, 0.0044], ["Si", 0.5053, 0.0025, 0.9991], ["Si", 0.6666, 0.3326, 0.998], ["Si", 0.8254, 0.6637, 0.0], ["Si", 0.8362, 0.1642, 0.9991], ["C", 0.1671, 0.6652, 0.0134], ["C", 0.3347, 0.0002, 0.0128], ["C", 0.165, 0.1651, 0.0127], ["C", 0.3299, 0.4995, 0.0133], ["C", 0.4988, 0.8341, 0.0138], ["C", 0.4996, 0.3345, 0.0125], ["C", 0.6635, 0.6652, 0.0155], ["C", 0.8361, 0.9998, 0.0144], ["C", 0.6698, 0.1678, 0.013], ["C", 0.8302, 0.4989, 0.0132], ["C", 0.9981, 0.8286, 0.0136], ["C", 0.9996, 0.333, 0.013], ["Si", 0.1668, 0.6662, 0.0547], ["Si", 0.3337, 0.0002, 0.0545], ["Si", 0.1665, 0.1666, 0.0544], ["Si", 0.3321, 0.4997, 0.0546], ["Si", 0.4996, 0.8334, 0.0552], ["Si", 0.5, 0.3335, 0.0544], ["Si", 0.6661, 0.6664, 0.056], ["Si", 0.8339, 0.0001, 0.0554], ["Si", 0.6674, 0.1673, 0.0545], ["Si", 0.8327, 0.4995, 0.0546], ["Si", 0.9997, 0.8324, 0.0548], ["Si", 0.0001, 0.3335, 0.0544], ["C", 0.1667, 0.5, 0.0687], ["C", 0.3333, 0.8333, 0.0687], ["C", 0.1667, 1.0, 0.0687], ["C", 0.3333, 0.3333, 0.0687], ["C", 0.5, 0.6667, 0.0687], ["C", 0.5, 0.1667, 0.0687], ["C", 0.6667, 0.5, 0.0687], ["C", 0.8333, 0.8333, 0.0687], ["C", 0.6667, 1.0, 0.0687], ["C", 0.8333, 0.3333, 0.0687], ["C", 0.0, 0.6667, 0.0687], ["C", 0.0, 0.1667, 0.0687], ["Si", 0.1667, 0.5, 0.1101], ["Si", 0.3333, 0.8333, 0.1101], ["Si", 0.1667, 1.0, 0.1101], ["Si", 0.3333, 0.3333, 0.1101], ["Si", 0.5, 0.6667, 0.1101], ["Si", 0.5, 0.1667, 0.1101], ["Si", 0.6667, 0.5, 0.1101], ["Si", 0.8333, 0.8333, 0.1101], ["Si", 0.6667, 1.0, 0.1101], ["Si", 0.8333, 0.3333, 0.1101], ["Si", 0.0, 0.6667, 0.1101], ["Si", 0.0, 0.1667, 0.1101], ["C", 0.1667, 0.6667, 0.1239], ["C", 0.3333, 0.0, 0.1239], ["C", 0.1667, 0.1667, 0.1239], ["C", 0.3333, 0.5, 0.1239], ["C", 0.5, 0.8333, 0.1239], ["C", 0.5, 0.3333, 0.1239], ["C", 0.6667, 0.6667, 0.1239], ["C", 0.8333, 0.0, 0.1239], ["C", 0.6667, 0.1667, 0.1239], ["C", 0.8333, 0.5, 0.1239], ["C", 0.0, 0.8333, 0.1239], ["C", 0.0, 0.3333, 0.1239], ["Si", 0.1667, 0.6667, 0.1651], ["Si", 0.3333, 0.0, 0.1651], ["Si", 0.1667, 0.1667, 0.1651], ["Si", 0.3333, 0.5, 0.1651], ["Si", 0.5, 0.8333, 0.1651], ["Si", 0.5, 0.3333, 0.1651], ["Si", 0.6667, 0.6667, 0.1651], ["Si", 0.8333, 0.0, 0.1651], ["Si", 0.6667, 0.1667, 0.1651], ["Si", 0.8333, 0.5, 0.1651], ["Si", 0.0, 0.8333, 0.1651], ["Si", 0.0, 0.3333, 0.1651], ["C", 1.0, 0.5, 0.1788], ["C", 0.1667, 0.8333, 0.1788], ["C", 0.0, 0.0, 0.1788], ["C", 0.1667, 0.3333, 0.1788], ["C", 0.3333, 0.6667, 0.1788], ["C", 0.3333, 0.1667, 0.1788], ["C", 0.5, 0.5, 0.1788], ["C", 0.6667, 0.8333, 0.1788], ["C", 0.5, 1.0, 0.1788], ["C", 0.6667, 0.3333, 0.1788], ["C", 0.8333, 0.6667, 0.1788], ["C", 0.8333, 0.1667, 0.1788], ["Si", 1.0, 0.5, 0.2202], ["Si", 0.1667, 0.8333, 0.2202], ["Si", 0.0, 0.0, 0.2202], ["Si", 0.1667, 0.3333, 0.2202], ["Si", 0.3333, 0.6667, 0.2202], ["Si", 0.3333, 0.1667, 0.2202], ["Si", 0.5, 0.5, 0.2202], ["Si", 0.6667, 0.8333, 0.2202], ["Si", 0.5, 1.0, 0.2202], ["Si", 0.6667, 0.3333, 0.2202], ["Si", 0.8333, 0.6667, 0.2202], ["Si", 0.8333, 0.1667, 0.2202], ["C", 0.1667, 0.6667, 0.234], ["C", 0.3333, 0.0, 0.234], ["C", 0.1667, 0.1667, 0.234], ["C", 0.3333, 0.5, 0.234], ["C", 0.5, 0.8333, 0.234], ["C", 0.5, 0.3333, 0.234], ["C", 0.6667, 0.6667, 0.234], ["C", 0.8333, 0.0, 0.234], ["C", 0.6667, 0.1667, 0.234], ["C", 0.8333, 0.5, 0.234], ["C", 0.0, 0.8333, 0.234], ["C", 0.0, 0.3333, 0.234], ["H", 0.1667, 0.6667, 0.2574], ["H", 0.3333, 0.0, 0.2574], ["H", 0.1667, 0.1667, 0.2574], ["H", 0.3333, 0.5, 0.2574], ["H", 0.5, 0.8333, 0.2574], ["H", 0.5, 0.3333, 0.2574], ["H", 0.6667, 0.6667, 0.2574], ["H", 0.8333, 0.0, 0.2574], ["H", 0.6667, 0.1667, 0.2574], ["H", 0.8333, 0.5, 0.2574], ["H", 0.0, 0.8333, 0.2574], ["H", 0.0, 0.3333, 0.2574], ["O", 0.0039, 0.2356, 0.7947], ["O", 0.7114, 0.8481, 0.692], ["O", 0.1534, 0.8343, 0.6327], ["La", 0.2272, 0.2404, 0.8063], ["O", 0.8536, 0.6504, 0.7514], ["O", 0.4742, 0.4933, 0.7879], ["O", 0.9945, 0.1395, 0.6883], ["La", 0.212, 0.6253, 0.737], ["O", 0.346, 0.1718, 0.6352], ["O", 0.995, 0.5065, 0.9638], ["O", 0.9654, 0.4241, 0.7557], ["O", 0.1687, 0.9727, 0.9097], ["Lu", 0.963, 0.2417, 0.8542], ["La", 0.2687, 0.8137, 0.6701], ["O", 0.7899, 0.3279, 0.691], ["O", 0.1542, 0.9565, 0.6924], ["O", 0.4424, 0.328, 0.8386], ["O", 0.3455, 0.6764, 0.9629], ["O", 0.7838, 0.7397, 0.8094], ["O", 0.6148, 0.3466, 0.7611], ["O", 0.0263, 0.6196, 0.6955], ["O", 0.279, 0.8802, 0.851], ["O", 0.8378, 0.178, 0.636], ["O", 0.7315, 0.025, 0.7539], ["La", 0.2916, 0.1059, 0.8689], ["Lu", 0.2691, 0.8494, 0.8023], ["O", 0.7977, 0.6619, 0.9651], ["O", 0.1909, 0.8242, 0.7567], ["O", 0.9978, 0.5053, 0.6349], ["O", 0.5011, 0.525, 0.9649], ["O", 0.8418, 0.1484, 0.9638], ["Lu", 0.8388, 0.5264, 0.6629], ["La", 0.0375, 0.3769, 0.6733], ["O", 0.248, 0.2461, 0.7562], ["O", 0.4838, 0.1433, 0.9047], ["O", 0.49, 0.0007, 0.6369], ["Lu", 0.189, 0.145, 0.6675], ["La", 0.8235, 0.8719, 0.8558], ["Lu", 0.9789, 0.8091, 0.7828], ["La", 0.5055, 0.905, 0.8649], ["O", 0.4821, 0.6923, 0.7448], ["Lu", 0.8302, 0.0012, 0.6579], ["O", 0.9596, 0.266, 0.9003], ["O", 0.314, 0.6648, 0.8875], ["La", 0.537, 0.7384, 0.7934], ["O", 0.2934, 0.2977, 0.9], ["O", 0.3759, 0.2535, 0.6979], ["O", 0.3368, 0.6647, 0.6353], ["La", 0.1595, 0.5179, 0.9314], ["O", 0.6999, 0.5438, 0.6967], ["O", 0.1689, 0.8295, 0.9641], ["O", 0.7614, 0.045, 0.8423], ["O", 0.674, 0.3546, 0.6347], ["La", 0.446, 0.4429, 0.7363], ["O", 0.4576, 0.9974, 0.7076], ["Lu", 0.8004, 0.4474, 0.7322], ["O", 0.5583, 0.7337, 0.8462], ["Lu", 0.3405, 0.0009, 0.9392], ["La", 0.9694, 0.752, 0.9304], ["O", 0.8535, 0.3524, 0.827], ["O", 0.3324, 0.1662, 0.9628], ["O", 0.6584, 0.8295, 0.6331], ["O", 0.0606, 0.1028, 0.8528], ["O", 0.5738, 0.5857, 0.9035], ["La", 0.2778, 0.0509, 0.7369], ["La", 0.9094, 0.7943, 0.7096], ["La", 0.7251, 0.1876, 0.9274], ["O", 0.1754, 0.3274, 0.6371], ["La", 0.1091, 0.6347, 0.8612], ["La", 0.5198, 0.6423, 0.6646], ["La", 0.0612, 0.1323, 0.9253], ["La", 0.5431, 0.1932, 0.6729], ["O", 0.0068, 0.9602, 0.7468], ["O", 0.1562, 0.4406, 0.8411], ["O", 0.8194, 0.6742, 0.635], ["Lu", 0.0479, 0.4677, 0.7999], ["O", 0.5001, 0.9436, 0.8068], ["O", 0.04, 0.6728, 0.8112], ["O", 0.6626, 0.3262, 0.9622], ["O", 0.5154, 0.0056, 0.9634], ["O", 0.181, 0.4127, 0.7161], ["La", 0.3916, 0.5072, 0.8676], ["La", 0.5044, 0.3756, 0.9305], ["O", 0.8554, 0.8699, 0.9062], ["O", 0.0046, 0.0061, 0.6351], ["La", 0.7283, 0.1413, 0.7966], ["O", 0.0064, 0.5897, 0.9037], ["O", 0.2704, 0.6423, 0.7889], ["Lu", 0.5774, 0.8896, 0.7207], ["O", 0.1966, 0.0095, 0.7998], ["O", 0.3955, 0.7118, 0.6929], ["La", 0.0033, 0.1872, 0.7422], ["O", 0.1621, 0.3306, 0.9623], ["La", 0.6311, 0.774, 0.9355], ["O", 0.9902, 0.9774, 0.9642], ["O", 0.6301, 0.954, 0.9077], ["La", 0.6535, 0.4689, 0.8063]]}, "structure_after_r2scan": {"lattice_angstrom": [[9.228, 5.328, 0.0], [-9.228, 5.328, 0.0], [0.0, 0.0, 45.743]], "sites_fractional": [["Si", 0.0006, 0.5018, 0.5992], ["Si", 0.1625, 0.833, 0.5976], ["Si", 0.0026, 0.0001, 0.5994], ["Si", 0.1674, 0.3296, 0.601], ["Si", 0.331, 0.6689, 0.6001], ["Si", 0.3331, 0.1637, 0.6], ["Si", 0.4997, 0.4993, 0.5907], ["Si", 0.6621, 0.8339, 0.5984], ["Si", 0.4966, 0.0002, 0.6015], ["Si", 0.671, 0.339, 0.5994], ["Si", 0.8339, 0.6697, 0.6], ["Si", 0.8336, 0.1705, 0.6004], ["C", 0.1663, 0.6665, 0.585], ["C", 0.3331, 0.0, 0.5853], ["C", 0.1684, 0.1668, 0.5857], ["C", 0.3316, 0.4999, 0.5861], ["C", 0.4973, 0.8345, 0.5857], ["C", 0.5001, 0.3321, 0.5854], ["C", 0.6663, 0.6681, 0.585], ["C", 0.8331, 0.0011, 0.5864], ["C", 0.6655, 0.1681, 0.5867], ["C", 0.8348, 0.5035, 0.5852], ["C", 0.9966, 0.8339, 0.5845], ["C", 0.0024, 0.3342, 0.5863], ["Si", 0.1668, 0.6668, 0.5442], ["Si", 0.3333, 0.9999, 0.5444], ["Si", 0.1664, 0.1659, 0.5445], ["Si", 0.3321, 0.4999, 0.5435], ["Si", 0.499, 0.8344, 0.5445], ["Si", 0.4999, 0.3321, 0.5433], ["Si", 0.6674, 0.6674, 0.5431], ["Si", 0.8333, 0.0007, 0.5447], ["Si", 0.6666, 0.1666, 0.545], ["Si", 0.8344, 0.5008, 0.5443], ["Si", 0.9993, 0.8332, 0.544], ["Si", 0.0002, 0.3329, 0.5448], ["C", 0.1667, 0.5, 0.5304], ["C", 0.3333, 0.8333, 0.5304], ["C", 0.1667, 1.0, 0.5304], ["C", 0.3333, 0.3333, 0.5304], ["C", 0.5, 0.6667, 0.5304], ["C", 0.5, 0.1667, 0.5304], ["C", 0.6667, 0.5, 0.5304], ["C", 0.8333, 0.8333, 0.5304], ["C", 0.6667, 1.0, 0.5304], ["C", 0.8333, 0.3333, 0.5304], ["C", 0.0, 0.6667, 0.5304], ["C", 0.0, 0.1667, 0.5304], ["Si", 0.1667, 0.5, 0.489], ["Si", 0.3333, 0.8333, 0.489], ["Si", 0.1667, 1.0, 0.489], ["Si", 0.3333, 0.3333, 0.489], ["Si", 0.5, 0.6667, 0.489], ["Si", 0.5, 0.1667, 0.489], ["Si", 0.6667, 0.5, 0.489], ["Si", 0.8333, 0.8333, 0.489], ["Si", 0.6667, 1.0, 0.489], ["Si", 0.8333, 0.3333, 0.489], ["Si", 0.0, 0.6667, 0.489], ["Si", 0.0, 0.1667, 0.489], ["C", 0.1667, 0.6667, 0.4752], ["C", 0.3333, 0.0, 0.4752], ["C", 0.1667, 0.1667, 0.4752], ["C", 0.3333, 0.5, 0.4752], ["C", 0.5, 0.8333, 0.4752], ["C", 0.5, 0.3333, 0.4752], ["C", 0.6667, 0.6667, 0.4752], ["C", 0.8333, 0.0, 0.4752], ["C", 0.6667, 0.1667, 0.4752], ["C", 0.8333, 0.5, 0.4752], ["C", 0.0, 0.8333, 0.4752], ["C", 0.0, 0.3333, 0.4752], ["Si", 0.1667, 0.6667, 0.4339], ["Si", 0.3333, 0.0, 0.4339], ["Si", 0.1667, 0.1667, 0.4339], ["Si", 0.3333, 0.5, 0.4339], ["Si", 0.5, 0.8333, 0.4339], ["Si", 0.5, 0.3333, 0.4339], ["Si", 0.6667, 0.6667, 0.4339], ["Si", 0.8333, 0.0, 0.4339], ["Si", 0.6667, 0.1667, 0.4339], ["Si", 0.8333, 0.5, 0.4339], ["Si", 0.0, 0.8333, 0.4339], ["Si", 0.0, 0.3333, 0.4339], ["C", 1.0, 0.5, 0.4203], ["C", 0.1667, 0.8333, 0.4203], ["C", 0.0, 0.0, 0.4203], ["C", 0.1667, 0.3333, 0.4203], ["C", 0.3333, 0.6667, 0.4203], ["C", 0.3333, 0.1667, 0.4203], ["C", 0.5, 0.5, 0.4203], ["C", 0.6667, 0.8333, 0.4203], ["C", 0.5, 1.0, 0.4203], ["C", 0.6667, 0.3333, 0.4203], ["C", 0.8333, 0.6667, 0.4203], ["C", 0.8333, 0.1667, 0.4203], ["Si", 1.0, 0.5, 0.3789], ["Si", 0.1667, 0.8333, 0.3789], ["Si", 0.0, 0.0, 0.3789], ["Si", 0.1667, 0.3333, 0.3789], ["Si", 0.3333, 0.6667, 0.3789], ["Si", 0.3333, 0.1667, 0.3789], ["Si", 0.5, 0.5, 0.3789], ["Si", 0.6667, 0.8333, 0.3789], ["Si", 0.5, 1.0, 0.3789], ["Si", 0.6667, 0.3333, 0.3789], ["Si", 0.8333, 0.6667, 0.3789], ["Si", 0.8333, 0.1667, 0.3789], ["C", 0.1667, 0.6667, 0.3651], ["C", 0.3333, 0.0, 0.3651], ["C", 0.1667, 0.1667, 0.3651], ["C", 0.3333, 0.5, 0.3651], ["C", 0.5, 0.8333, 0.3651], ["C", 0.5, 0.3333, 0.3651], ["C", 0.6667, 0.6667, 0.3651], ["C", 0.8333, 0.0, 0.3651], ["C", 0.6667, 0.1667, 0.3651], ["C", 0.8333, 0.5, 0.3651], ["C", 0.0, 0.8333, 0.3651], ["C", 0.0, 0.3333, 0.3651], ["H", 0.1667, 0.6667, 0.3417], ["H", 0.3333, 0.0, 0.3417], ["H", 0.1667, 0.1667, 0.3417], ["H", 0.3333, 0.5, 0.3417], ["H", 0.5, 0.8333, 0.3417], ["H", 0.5, 0.3333, 0.3417], ["H", 0.6667, 0.6667, 0.3417], ["H", 0.8333, 0.0, 0.3417], ["H", 0.6667, 0.1667, 0.3417], ["H", 0.8333, 0.5, 0.3417], ["H", 0.0, 0.8333, 0.3417], ["H", 0.0, 0.3333, 0.3417], ["Si", 0.9982, 0.5003, 0.9991], ["Si", 0.1672, 0.8298, 0.0001], ["Si", 0.0002, 0.9934, 0.9993], ["Si", 0.1646, 0.3309, 0.9982], ["Si", 0.3325, 0.6643, 0.9985], ["Si", 0.3324, 0.1659, 0.9991], ["Si", 0.4959, 0.5015, 0.0001], ["Si", 0.6673, 0.8337, 0.0099], ["Si", 0.506, 0.0031, 0.9994], ["Si", 0.6678, 0.3321, 0.9981], ["Si", 0.8281, 0.6647, 1.0], ["Si", 0.8354, 0.1651, 0.9994], ["C", 0.1675, 0.665, 0.0135], ["C", 0.3354, 0.9999, 0.013], ["C", 0.1652, 0.1643, 0.0128], ["C", 0.3298, 0.498, 0.0135], ["C", 0.4989, 0.8329, 0.0137], ["C", 0.5001, 0.3338, 0.0124], ["C", 0.6639, 0.665, 0.0152], ["C", 0.8362, 0.9995, 0.0143], ["C", 0.6697, 0.1674, 0.0134], ["C", 0.831, 0.4992, 0.0131], ["C", 0.9992, 0.8289, 0.0137], ["C", 0.9997, 0.3328, 0.013], ["Si", 0.1664, 0.6656, 0.0545], ["Si", 0.3339, 0.0005, 0.0544], ["Si", 0.1668, 0.1664, 0.0543], ["Si", 0.3314, 0.4987, 0.0545], ["Si", 0.4986, 0.833, 0.0558], ["Si", 0.4996, 0.333, 0.0542], ["Si", 0.6662, 0.6655, 0.0564], ["Si", 0.8349, 0.0009, 0.056], ["Si", 0.6674, 0.1678, 0.0545], ["Si", 0.8332, 0.4997, 0.0544], ["Si", 0.0004, 0.8323, 0.0547], ["Si", 0.0, 0.3338, 0.0543], ["C", 0.1667, 0.5, 0.0687], ["C", 0.3333, 0.8333, 0.0687], ["C", 0.1667, 1.0, 0.0687], ["C", 0.3333, 0.3333, 0.0687], ["C", 0.5, 0.6667, 0.0687], ["C", 0.5, 0.1667, 0.0687], ["C", 0.6667, 0.5, 0.0687], ["C", 0.8333, 0.8333, 0.0687], ["C", 0.6667, 1.0, 0.0687], ["C", 0.8333, 0.3333, 0.0687], ["C", 0.0, 0.6667, 0.0687], ["C", 0.0, 0.1667, 0.0687], ["Si", 0.1667, 0.5, 0.1101], ["Si", 0.3333, 0.8333, 0.1101], ["Si", 0.1667, 1.0, 0.1101], ["Si", 0.3333, 0.3333, 0.1101], ["Si", 0.5, 0.6667, 0.1101], ["Si", 0.5, 0.1667, 0.1101], ["Si", 0.6667, 0.5, 0.1101], ["Si", 0.8333, 0.8333, 0.1101], ["Si", 0.6667, 1.0, 0.1101], ["Si", 0.8333, 0.3333, 0.1101], ["Si", 0.0, 0.6667, 0.1101], ["Si", 0.0, 0.1667, 0.1101], ["C", 0.1667, 0.6667, 0.1239], ["C", 0.3333, 0.0, 0.1239], ["C", 0.1667, 0.1667, 0.1239], ["C", 0.3333, 0.5, 0.1239], ["C", 0.5, 0.8333, 0.1239], ["C", 0.5, 0.3333, 0.1239], ["C", 0.6667, 0.6667, 0.1239], ["C", 0.8333, 0.0, 0.1239], ["C", 0.6667, 0.1667, 0.1239], ["C", 0.8333, 0.5, 0.1239], ["C", 0.0, 0.8333, 0.1239], ["C", 0.0, 0.3333, 0.1239], ["Si", 0.1667, 0.6667, 0.1651], ["Si", 0.3333, 0.0, 0.1651], ["Si", 0.1667, 0.1667, 0.1651], ["Si", 0.3333, 0.5, 0.1651], ["Si", 0.5, 0.8333, 0.1651], ["Si", 0.5, 0.3333, 0.1651], ["Si", 0.6667, 0.6667, 0.1651], ["Si", 0.8333, 0.0, 0.1651], ["Si", 0.6667, 0.1667, 0.1651], ["Si", 0.8333, 0.5, 0.1651], ["Si", 0.0, 0.8333, 0.1651], ["Si", 0.0, 0.3333, 0.1651], ["C", 1.0, 0.5, 0.1788], ["C", 0.1667, 0.8333, 0.1788], ["C", 0.0, 0.0, 0.1788], ["C", 0.1667, 0.3333, 0.1788], ["C", 0.3333, 0.6667, 0.1788], ["C", 0.3333, 0.1667, 0.1788], ["C", 0.5, 0.5, 0.1788], ["C", 0.6667, 0.8333, 0.1788], ["C", 0.5, 1.0, 0.1788], ["C", 0.6667, 0.3333, 0.1788], ["C", 0.8333, 0.6667, 0.1788], ["C", 0.8333, 0.1667, 0.1788], ["Si", 1.0, 0.5, 0.2202], ["Si", 0.1667, 0.8333, 0.2202], ["Si", 0.0, 0.0, 0.2202], ["Si", 0.1667, 0.3333, 0.2202], ["Si", 0.3333, 0.6667, 0.2202], ["Si", 0.3333, 0.1667, 0.2202], ["Si", 0.5, 0.5, 0.2202], ["Si", 0.6667, 0.8333, 0.2202], ["Si", 0.5, 1.0, 0.2202], ["Si", 0.6667, 0.3333, 0.2202], ["Si", 0.8333, 0.6667, 0.2202], ["Si", 0.8333, 0.1667, 0.2202], ["C", 0.1667, 0.6667, 0.234], ["C", 0.3333, 0.0, 0.234], ["C", 0.1667, 0.1667, 0.234], ["C", 0.3333, 0.5, 0.234], ["C", 0.5, 0.8333, 0.234], ["C", 0.5, 0.3333, 0.234], ["C", 0.6667, 0.6667, 0.234], ["C", 0.8333, 0.0, 0.234], ["C", 0.6667, 0.1667, 0.234], ["C", 0.8333, 0.5, 0.234], ["C", 0.0, 0.8333, 0.234], ["C", 0.0, 0.3333, 0.234], ["H", 0.1667, 0.6667, 0.2574], ["H", 0.3333, 0.0, 0.2574], ["H", 0.1667, 0.1667, 0.2574], ["H", 0.3333, 0.5, 0.2574], ["H", 0.5, 0.8333, 0.2574], ["H", 0.5, 0.3333, 0.2574], ["H", 0.6667, 0.6667, 0.2574], ["H", 0.8333, 0.0, 0.2574], ["H", 0.6667, 0.1667, 0.2574], ["H", 0.8333, 0.5, 0.2574], ["H", 0.0, 0.8333, 0.2574], ["H", 0.0, 0.3333, 0.2574], ["O", 0.0155, 0.2319, 0.7945], ["O", 0.7204, 0.8508, 0.6934], ["O", 0.1459, 0.8282, 0.6322], ["La", 0.2461, 0.2409, 0.8042], ["O", 0.8671, 0.6369, 0.7535], ["O", 0.5034, 0.484, 0.7832], ["O", 0.0007, 0.1467, 0.6888], ["La", 0.2399, 0.6303, 0.7352], ["O", 0.346, 0.1702, 0.6354], ["O", 0.9977, 0.5077, 0.9637], ["O", 0.0094, 0.4218, 0.7505], ["O", 0.1741, 0.9669, 0.9091], ["Lu", 0.9763, 0.2421, 0.8538], ["La", 0.2597, 0.8244, 0.6702], ["O", 0.8021, 0.3249, 0.6909], ["O", 0.1487, 0.9566, 0.6927], ["O", 0.4497, 0.3263, 0.8384], ["O", 0.344, 0.6731, 0.9632], ["O", 0.8063, 0.734, 0.8115], ["O", 0.6845, 0.3198, 0.7695], ["O", 0.035, 0.6178, 0.6946], ["O", 0.2938, 0.8794, 0.8498], ["O", 0.8381, 0.1737, 0.6363], ["O", 0.7494, 0.0239, 0.755], ["La", 0.301, 0.1022, 0.8684], ["Lu", 0.2898, 0.8458, 0.801], ["O", 0.7993, 0.6667, 0.9652], ["O", 0.2111, 0.8193, 0.7552], ["O", 0.996, 0.5014, 0.6348], ["O", 0.503, 0.5245, 0.9651], ["O", 0.8394, 0.1457, 0.9643], ["Lu", 0.8404, 0.5241, 0.6632], ["La", 0.0481, 0.3823, 0.6727], ["O", 0.2534, 0.2495, 0.7535], ["O", 0.4921, 0.1446, 0.9052], ["O", 0.4879, 0.9982, 0.6371], ["Lu", 0.1959, 0.1531, 0.6682], ["La", 0.8356, 0.8733, 0.856], ["Lu", 0.9944, 0.8018, 0.7837], ["La", 0.5167, 0.899, 0.8647], ["O", 0.5013, 0.6984, 0.7424], ["Lu", 0.8345, 0.9982, 0.658], ["O", 0.9714, 0.2666, 0.9004], ["O", 0.3205, 0.6572, 0.8883], ["La", 0.5534, 0.7276, 0.7923], ["O", 0.3018, 0.2955, 0.9006], ["O", 0.3869, 0.2451, 0.6975], ["O", 0.3276, 0.6606, 0.6356], ["La", 0.1606, 0.5129, 0.9312], ["O", 0.7066, 0.5307, 0.7001], ["O", 0.1714, 0.8306, 0.9643], ["O", 0.7721, 0.0473, 0.8444], ["O", 0.6739, 0.3567, 0.6348], ["La", 0.457, 0.4453, 0.7315], ["O", 0.4751, 0.0195, 0.7112], ["Lu", 0.827, 0.4391, 0.7333], ["O", 0.5686, 0.7275, 0.8455], ["Lu", 0.3456, 0.9984, 0.939], ["La", 0.9748, 0.7474, 0.9304], ["O", 0.8716, 0.3585, 0.8267], ["O", 0.3331, 0.1629, 0.9628], ["O", 0.6559, 0.8244, 0.634], ["O", 0.074, 0.1028, 0.853], ["O", 0.5811, 0.5841, 0.9043], ["La", 0.284, 0.0476, 0.737], ["La", 0.9061, 0.7842, 0.7114], ["La", 0.7301, 0.1843, 0.9269], ["O", 0.1804, 0.3279, 0.6367], ["La", 0.1213, 0.6321, 0.8605], ["La", 0.493, 0.6435, 0.6671], ["La", 0.0694, 0.1291, 0.9248], ["La", 0.5531, 0.1913, 0.6731], ["O", 0.0077, 0.9486, 0.7485], ["O", 0.1717, 0.4414, 0.8397], ["O", 0.82, 0.6705, 0.6352], ["Lu", 0.0666, 0.4641, 0.798], ["O", 0.517, 0.9318, 0.8064], ["O", 0.0624, 0.6697, 0.8102], ["O", 0.6658, 0.3234, 0.9624], ["O", 0.5172, 0.0029, 0.9639], ["O", 0.2682, 0.4578, 0.7027], ["La", 0.3999, 0.5014, 0.8674], ["La", 0.5088, 0.372, 0.931], ["O", 0.8615, 0.8664, 0.9063], ["O", 0.0097, 0.0071, 0.6353], ["La", 0.7342, 0.1438, 0.7964], ["O", 0.0092, 0.5879, 0.9025], ["O", 0.2907, 0.6356, 0.7873], ["Lu", 0.5935, 0.905, 0.7214], ["O", 0.2208, 0.0111, 0.7973], ["O", 0.4128, 0.7555, 0.6924], ["La", 0.0006, 0.1692, 0.7431], ["O", 0.1628, 0.3287, 0.9624], ["La", 0.6372, 0.7667, 0.9353], ["O", 0.9887, 0.9765, 0.9643], ["O", 0.6325, 0.9485, 0.9089], ["La", 0.6812, 0.4648, 0.8069]]}, "definitions": "The barrier for holes is the channel's valence edge less the insulator's, and that for electrons is the insulator's conduction edge less the channel's. By our own rule, the glass's valence edge passes over one filled level for every 20 anions, which in oxides usually puts it 0.2 to 0.7 eV under the highest, and with nitrogen can put it further. Its conduction edge passes over up to as many empty levels that are spread over fewer than ten atoms.", "run_times": ["r²SCAN and HSE06 on the channel's crystal (8 atoms): 8 s on 16 vCPUs (Intel Xeon).", "melt, quench and vibrations of the glass with PET-MAD, 6 runs (90 atoms): 1,186 to 3,933 s each on 4 vCPUs (AMD EPYC).", "r²SCAN relaxation of the glass in the DFT code, 6 runs (90 atoms): 345 to 924 s each on 16 vCPUs (AMD EPYC, Intel Xeon).", "levels of the glass in the DFT code, once with HSE06 and twice with dielectric-dependent PBE0, 6 runs (90 atoms): 463 to 1,477 s each on 16 vCPUs (Intel Xeon).", "melt and quench of the insulator on the channel with PET-MAD, 10 runs (265 atoms): 1,082 to 1,375 s each on 16 vCPUs (AMD EPYC).", "r²SCAN relaxation of the stack in the DFT code, 10 runs (361 atoms): 305 to 690 s each on 16 vCPUs (Intel Xeon)."]}